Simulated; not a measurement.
{"formula": "CeU2Se6", "space_group": "C2/m", "property": "magnetic ground state among collinear orders", "method": {"name": "r²SCAN+rVV10", "program": "dft", "known_error": "On compounds of Ce, Yb and the actinides in our tests, it told rightly whether a magnet has a net moment or is an antiferromagnet in 29 of 41, and gave moments to 30 of 43 that have no magnetic order. Its competing phases and elements may have used any of our builds. Put on one zero, their energies agreed within 0.13 meV per atom in nine of ten, but about one magnetic run in fifty ended in another state."}, "notes": ["The moments are spins alone, and a site's is that within a sphere whose radius is about 0.4 of its atom's shortest bond.", "A label such as Se1 counts that element's sites, in the structure's order.", "The values with spin–orbit coupling rest on a further run, with no atom moved and the spins started along c. All the others leave it out. A small change in Ce's spin doesn't show that the coupling matters little.", "r²SCAN leaves the 4f electron of trivalent Ce at the Fermi level, which can make an insulator a metal. A partly filled 4f shell has several states in r²SCAN, and a calculation can end in one that is up to 0.1 eV per atom above the lowest.", "A partly filled 5f shell has several states in r²SCAN, and a calculation can end in one that is up to 0.1 eV per atom above the lowest, with another gap and another ranking of the magnetic orders.", "The moments on uranium are the spins alone, without the orbital moment, which opposes the spin and is usually as large or larger. The real moments on uranium, and their order, may be quite different, or they may vanish.", "The fillings of the 5f orbitals in these states weren't compared, so some of the difference between them may not be a coupling of the spins.", "r²SCAN puts the filled 5f levels of uranium too high and the empty ones too low, which can close a gap.", "r²SCAN+rVV10 can give a metal moments that are too large, or that the real one lacks, and can choose the wrong order.", "The moment on Ce is the spin alone, without the orbital moment, which opposes the spin and is usually larger."], "caution": "Some of these results are doubtful; see the notes after them.", "values": {"magnetic_order": "antiferromagnetic", "kind_of_order_is_decided_in_this_method": true, "net_moment_μB_per_formula_unit": 0.0, "site_moments_μB": {"Ce": [0.75, -0.75], "U": [1.78, -1.78], "Se1": [0.09, -0.09], "Se2": [0.11, -0.11], "Se3": [0.07, -0.07]}, "with_spin_orbit": {"sizes_of_spin_moments_μB": {"Ce": 0.71, "U": 1.64}}, "without_it_on_the_same_k_points": {"sizes_of_spin_moments_μB": {"Ce": 0.72, "U": 1.8}}, "list_of_orders": [{"order": "the ground state's order (spins opposed in none of the U–U pairs at 4.23 Å, none at 4.27 Å, all at 6.43 Å and all at 6.47 Å)", "energy_meV_per_magnetic_atom": -4.6}, {"order": "parallel spins", "energy_meV_per_magnetic_atom": -4.1}, {"order": "spins opposed in none of the U–U pairs at 4.23 Å, all at 4.27 Å, all at 6.43 Å and none at 6.47 Å", "energy_meV_per_magnetic_atom": -2.4}, {"order": "spins opposed in none of the U–U pairs at 4.23 Å, all at 4.27 Å, none at 6.43 Å and all at 6.47 Å", "energy_meV_per_magnetic_atom": -1.8}, {"order": "spins opposed in all of the U–U pairs at 4.23 Å, half at 4.27 Å, half at 6.43 Å and none at 6.47 Å", "energy_meV_per_magnetic_atom": 33}]}, "structure": {"cell": {"a": 17.078, "b": 4.231, "c": 7.787, "beta": 95.02}, "sites": [["Ce", "2a", 0, 0, 0], ["U", "4i", 0.3328, 0, 0.6685], ["Se", "4i", 0.1708, 0, 0.0962], ["Se", "4i", 0.1684, 0, 0.5763], ["Se", "4i", 0.4934, 0, 0.7423]], "relaxed_in": "r²SCAN+rVV10", "starting_structure": "a calculated one from the Alexandria database"}, "ground_state": {"method": "r²SCAN+rVV10", "program": "dft", "energy_above_hull_meV_per_atom": 99}, "notes_on_the_results": {"notes": ["By their coarse meshes of k-points, the list's energies can be several meV off.", "One compound that might be among its lowest competing phases, Ce₂U₂Se₉ (structure by analogy, space group Pmma, with 26 atoms in its primitive cell), went uncalculated, so the energy above the hull may be too low.", "U spins are parallel out to 4.25 Å, and opposed in all of the U–U pairs at 6.46 Å and in all at 6.49 Å. Ce spins are parallel out to 4.23 Å, and opposed in all of the Ce–Ce pairs at 7.79 Å and in none at 8.46 Å.", "This is the lowest state found from 21 collinear starts. The list's distances and energies, per Ce or U atom, are from rougher runs with fewer k-points, on the structure relaxed from parallel spins. With the two compared states relaxed and with the full k-points, this state lies 30 meV per Ce or U atom below the state that is the list's zero. The list leaves out further states, from +4.5 up."]}}